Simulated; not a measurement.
{"formula": "Cs3Bi2Br6Cl3", "space_group": "P-3m1", "property": "band gap under pressure", "method": {"name": "r²SCAN+rVV10, from cells of slightly less and more volume with the shape and atoms relaxed, at 0 K", "program": "dft", "known_error": "In our tests of r²SCAN on nine mostly stiff crystals without moments, the gap's dE/d ln V was on average 1.0 eV from the measured one and its dE/dP 7 meV per GPa, though a soft crystal's error per GPa can be many times that."}, "notes": ["The slopes leave out spin–orbit coupling, which can change them.", "The remaining notes are on the crystal's structure and ground state.", "Without spin–orbit coupling, the gap in r²SCAN+rVV10 of a compound of Pb, Bi or Po can be far wider than the real one, as it is in PbTe and Bi₂Te₃.", "With spin–orbit coupling a gap in r²SCAN+rVV10 is usually too narrow, so it needn't be nearer the real one than the gap without."], "values": {"gap_slope_with_pressure_meV_per_GPa": -113, "gap_slope_with_log_volume_eV": 1.97, "least_direct_gap_slope_with_log_volume_eV": 1.72, "hydrostatic_bulk_modulus_GPa": 17.5}, "structure": {"cell": {"a": 7.783, "c": 9.575}, "sites": [["Cs", "1a", 0, 0, 0], ["Cs", "2d", "1/3", "2/3", 0.3312], ["Bi", "2d", "1/3", "2/3", 0.8184], ["Br", "6i", 0.1632, 0.8368, 0.664], ["Cl", "3e", 0.5, 0, 0]], "relaxed_in": "r²SCAN+rVV10", "starting_structure": "a calculated one, made by putting other elements into a structure from the Materials Project or the Crystallography Open Database and relaxing it with the learned potential PET-OMat"}, "ground_state": {"method": "r²SCAN+rVV10", "program": "dft", "energy_above_hull_meV_per_atom": 0, "band_gap_eV": 2.91, "band_gap_with_spin_orbit_eV": 2.04, "magnetic_order": "none"}, "notes_on_the_results": {"notes": ["With 2% less and more volume (steps of 0.02 in ln V), and the shape and atoms relaxed, the pressure changes by +0.37 and −0.33 GPa, which is a bulk modulus of 17.5 GPa. Each 1% of volume changes a by 0.35% and c by 0.31%.", "The r²SCAN+rVV10 gap changes by −39 meV when squeezed and by +39 meV when stretched, so dE/d ln V is 1.97 eV and dE/dP is −112.5 meV per GPa.", "The least direct gap changes by −34 meV when squeezed and by +34 meV when stretched, so its dE/d ln V is 1.72 eV and its dE/dP is −98.0 meV per GPa."]}, "run_times": {"this_property": ["r²SCAN+rVV10 relaxation in a fixed cell, 5 runs (14 atoms, 100 k-points): from 8 s (4 steps) to 19 s (5 steps) on 16 vCPUs, summing to 65 s.", "r²SCAN+rVV10 single point with band energies, 3 runs (14 atoms, 18 k-points, bands at 16 k-points): 14 to 24 s each on 4 vCPUs (Intel Xeon), summing to 52 s.", "Together these used 21 vCPU-minutes."]}}